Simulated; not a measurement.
{"formula": "Fe14RhIr", "space_group": "P4/mmm", "property": "magnetic ground state among collinear orders", "method": {"name": "r²SCAN", "program": "dft", "known_error": "On metals of V to Ni other than oxides and halides in our tests, it told rightly whether a magnet has a net moment or is an antiferromagnet in 82 of 96, made strong magnets' net moments 14% too large on average, and gave moments to 13 of 22 that have no magnetic order. Its competing phases and elements may have used any of our builds. Put on one zero, their energies agreed within 0.13 meV per atom in nine of ten, but about one magnetic run in fifty ended in another state."}, "notes": ["The moments are spins alone, and a site's is that within a sphere whose radius is about 0.4 of its atom's shortest bond.", "A label such as Fe1 counts that element's sites, in the structure's order.", "The values with spin–orbit coupling rest on a further run, with no atom moved and the spins started along c. All the others leave it out.", "Moments that are too large can reverse the polarisation's sign, as they do in iron.", "r²SCAN puts the magnetic metals Cr, Fe and Co too low in energy beside many of their compounds, so one that has been made can seem unstable, most of all where that element is among its competing phases.", "In our tests r²SCAN made most magnetic metals' net moments too large, a few by over half. A weak moment can be several times too large, and even a large one may not be real.", "The magnetic orders were compared without spin–orbit coupling, which is strong on Rh and Ir, and can change which is lowest."], "caution": "Some of these results are doubtful; see the notes after them.", "values": {"magnetic_order": "ferromagnetic", "kind_of_order_is_decided_in_this_method": true, "net_moment_μB_per_formula_unit": 39.86, "magnetisation_T": 2.38, "site_moments_μB": {"Fe1": 2.73, "Fe2": 2.77, "Fe3": 2.83, "Fe4": 2.83, "Fe5": 2.94, "Rh": 0.92, "Ir": 0.72}, "spin_polarisation_at_fermi_level_percent": -60, "with_spin_orbit": {"sizes_of_spin_moments_μB": {"Fe": {"from": 2.73, "to": 2.93}, "Rh": 0.92, "Ir": 0.69}, "net_spin_moment_μB_per_formula_unit": 39.82}, "without_it_on_the_same_k_points": {"sizes_of_spin_moments_μB": {"Fe": {"from": 2.73, "to": 2.94}, "Rh": 0.93, "Ir": 0.72}, "net_spin_moment_μB_per_formula_unit": 39.87}, "list_of_orders": [{"order": "parallel spins", "energy_meV_per_magnetic_atom": 0}, {"order": "parallel spins on Fe2, Fe3, Fe4 and Fe5 with Fe1 opposed", "energy_meV_per_magnetic_atom": 99}, {"order": "spins opposed in none of the Fe1–Fe5 pairs at 2.49 Å, all of the Fe2–Fe5 pairs at 2.50 Å and none of the Fe3–Fe5 pairs at 2.53 Å", "energy_meV_per_magnetic_atom": 104}, {"order": "spins opposed in all of the Fe1–Fe5 pairs at 2.49 Å, none of the Fe2–Fe5 pairs at 2.50 Å and half of the Fe3–Fe5 pairs at 2.53 Å (no moment on Rh)", "energy_meV_per_magnetic_atom": 223}]}, "structure": {"cell": {"a": 5.793, "c": 5.807}, "sites": [["Fe", "1a", 0, 0, 0], ["Fe", "1c", 0.5, 0.5, 0], ["Fe", "2e", 0, 0.5, 0.5], ["Fe", "2f", 0, 0.5, 0], ["Fe", "8r", 0.2495, 0.2495, 0.2445], ["Rh", "1b", 0, 0, 0.5], ["Ir", "1d", 0.5, 0.5, 0.5]], "relaxed_in": "r²SCAN", "starting_structure": "a calculated one from the Alexandria database"}, "ground_state": {"method": "r²SCAN", "program": "dft", "energy_above_hull_meV_per_atom": 5}, "notes_on_the_results": {"notes": ["By their coarse meshes of k-points, the list's energies can be several meV off.", "The polarisation is averaged over about 0.1 eV, and is negative since it favours the minority spin.", "This is the lowest state found from 29 collinear starts. The list's distances and energies, per Fe, are from rougher runs with fewer k-points, on the structure relaxed from parallel spins. With the two compared states relaxed and with the full k-points, the best other state lies 102 meV per Fe higher. The list leaves out further states, from +116 up."]}}